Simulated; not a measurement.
{"property": "migration barrier, by several methods", "host": "Al2O3", "host_structure": "corundum", "defect": "interstitial Sn", "charge": 4, "unpaired_electrons": 0, "definition": "The highest point of the lowest path that was found on which the guest can travel without end in at least one direction, counted from the defect's lowest form (a form is a relaxed local minimum), at a fixed charge and spin. As for diffusion in equilibrium, the path needn't pass through that form, though a guest that starts there has to get out of it first. The guest may take a host atom's site while that atom stays beside it (within 3.3 Å for the lowest form, unless the path has a lower one, and about 4.7 Å on the way, or 0.3 Å more in the larger cell). It leaves out the energy to form the defect, and any trapping at others. That path is r²SCAN's, for travel in all three dimensions. A rough first look in r²SCAN tried the charges +4, +2 and 0. This one was taken as the lowest of those over part of the gap. It needn't be the stable one at a given Fermi level.", "in_every_method": "The structures are r²SCAN's, in fixed supercells on the host's r²SCAN lattice, and the other methods' values are at those. A method shares the doubts of those that it builds on. There is no zero-point, thermal or spin–orbit term, and the two functionals have no added dispersion term. The values are for supercells with no spin polarisation, and a state with opposite moments on two parts of the defect can be lower. A charged cell has a uniform background, and no correction, which would nearly cancel in a barrier.", "check_against_measurements": "The only measured barriers of interstitials in oxides were of H, Li and He in TiO₂, SnO₂ and In₂O₃. The methods agreed far better with each other than with those. The search can miss a lower form or path, which no later method would mend, and a measured barrier can include trapping or be along a harder direction.", "methods": [{"method": "r²SCAN", "program": "dft", "how": "Plane-wave PAW DFT, on the host's r²SCAN lattice, with the supercell fixed and all atoms free. Forms were relaxed from many starts and joined by climbing-image elastic bands, in r²SCAN at 420 eV, in 80 sites with one mean-value k-point. The search then went on from its low forms and hops in 270 sites with the Γ point. In all it took 158 relaxations and 140 bands in r²SCAN. r²SCAN's barrier is from single points on the deciding structures, at 520 eV with one mean-value k-point. Those runs were made earlier, and aren't among the times below.", "known_error": "It missed 5 measured barriers in oxides by 0.42 eV on average (at worst 1.16 too low).", "doubts": ["Some of these results are doubtful; see the notes after them."], "barrier_eV": 3.87, "notes_on_the_results": {"doubts": ["1 of the search's elastic bands or relaxations gave no result, which could hide a lower path.", "In r²SCAN a form with the displaced host atom further from the guest, or the host further rearranged, lies up to 0.4 eV below the lowest compact form. It isn't the zero here, so the barrier may be too low by that much, or the defect may break up before it travels."]}}, {"method": "HSE06", "program": "dft", "how": "r²SCAN's value, plus the change from r²SCAN to HSE06 in self-consistent single points, in 80 sites at 520 eV with one mean-value k-point.", "known_error": "It missed 5 measured barriers in oxides by 0.44 eV on average (at worst 1.17 too low).", "doubts": ["Some of these results are doubtful; see the notes after them."], "barrier_eV": 3.81, "notes_on_the_results": {"doubts": ["r²SCAN's value in the smaller cell, where this and the later corrections are taken, differs from the larger cell's by 0.21 eV."]}}, {"method": "RPA+ on r²SCAN's orbitals", "program": "dft", "how": "r²SCAN's value, plus the change from r²SCAN to exact exchange with random-phase correlation and a local short-range correction, evaluated once on r²SCAN's orbitals. That is for the whole cell of 80 sites at 500 eV, without the cores' correlation, at the one k-point (½, ½, 0).", "known_error": "It missed 5 measured barriers in oxides by 0.47 eV on average (at worst 1.16 too low). Another k-point moved its change by up to 0.24 eV in a test with a small gap, and by 0.03 or less in four others.", "barrier_eV": 4.01, "each_run_with_its_scf": ["7.4 minutes on 32 vCPUs, with 14 GiB", "5.7 minutes on 32 vCPUs, with 14 GiB"]}, {"method": "RPA+ on HSE06's orbitals", "program": "dft", "how": "HSE06's value, plus the change from HSE06 to exact exchange with random-phase correlation and a local short-range correction, evaluated once on HSE06's orbitals. That is for the whole cell of 80 sites at 500 eV, without the cores' correlation, at the one k-point (½, ½, 0).", "known_error": "It missed 5 measured barriers in oxides by 0.47 eV on average (at worst 1.16 too low). Other k-points moved its change by up to 0.05 eV in five hops in Si and Ge.", "barrier_eV": 3.99, "each_run_with_its_scf": ["7.3 minutes on 32 vCPUs, with 20 GiB", "8.2 minutes on 32 vCPUs, with 20 GiB"]}, {"method": "CCSD(T) embedded in RPA+", "program": "dft", "how": "The value in RPA+ on HSE06's orbitals, plus the change when coupled cluster with singles, doubles and perturbative triples replaces it for a region around the defect, in the same cell and at the same k-point. It keeps about 8 to 11 virtual natural orbitals for each occupied one, with an MP2 correction for more. The rest of the crystal stays in RPA+.", "known_error": "It missed 5 measured barriers in oxides by 0.46 eV on average (at worst 1.13 too low). A larger region or more virtual orbitals moved it by up to 0.03 eV in five simple closed-shell hops.", "why_null": "It wasn't run, since a region of whole shells, with all the nearest neighbours of the atoms that change, would have over about 48 occupied orbitals, the limit that was set for these machines' memory.", "barrier_eV": null}], "structures": {"about": "r²SCAN's places in the smaller cell, in Å, of the atoms near the change, at the minimum and then at the saddle, where like atoms are paired by nearness. The saddle needn't lie beside the minimum, so the arrows needn't show a single hop, and an atom's periodic image may be nearer to the guest than the place that is shown.", "unit_cell_ang": [[4.759, 0.0, 0.0], [-2.379, 4.121, 0.0], [0.0, 0.0, 12.995]], "supercell_ang": [[4.759, 8.242, 0.0], [-4.759, 8.242, 0.0], [0.0, -5.495, 8.663]], "atoms": ["Sn 0.00 0.00 0.00 → -0.01 -1.29 0.33", "Al 0.00 -2.77 0.59 → -0.09 -2.83 2.46", "Al -0.02 2.86 -2.00 → 0.08 0.24 -1.80", "Al -0.01 2.90 0.32 → 0.04 2.97 -1.33", "O 0.71 4.20 -0.75 → 0.82 4.40 -0.68", "O -0.72 4.14 -3.02 → -0.74 4.08 -2.77", "O -0.97 -4.08 1.41 → -0.94 -4.06 1.49", "O 0.83 1.65 -0.79 → 0.93 1.47 -0.83", "O 0.71 -4.17 3.54 → 0.72 -4.02 3.53", "O -0.78 1.56 -2.99 → -0.73 1.44 -2.88", "O -1.52 2.79 -0.74 → -1.63 2.67 -0.72", "O 1.47 2.80 -3.02 → 1.48 2.89 -2.83", "O -0.72 -1.23 1.46 → -0.93 -1.33 1.91", "O 0.82 -1.56 -0.78 → 0.92 -1.26 -1.25", "O -0.81 4.14 1.40 → -1.00 4.22 1.42", "O 1.68 -2.79 1.41 → 1.41 -2.63 1.39", "O -1.78 0.23 -0.78 → -1.42 0.04 -0.73", "O 1.50 2.89 1.39 → 1.60 2.91 1.39", "O -0.75 1.52 1.38 → -0.81 1.34 1.57", "O 1.61 -0.01 -2.86 → 1.53 0.14 -3.05", "O -1.67 -2.54 3.54 → -1.54 -2.73 3.71", "O 0.70 -3.96 -0.75 → 0.80 -3.93 -0.92", "O -1.43 -2.62 -0.74 → -1.36 -2.54 -0.76", "O 0.96 -1.31 3.54 → 0.81 -1.38 3.62", "O -0.93 -1.28 -2.90 → -0.82 -1.20 -2.96", "O 1.48 0.14 1.44 → 1.35 -0.05 1.42", "Al -0.01 2.83 2.64 → -0.03 2.81 2.25", "Al 0.00 -2.67 4.22 → 0.02 -2.64 4.80", "Al -0.01 0.06 -3.78 → -0.03 0.06 -4.14", "Al 2.31 -3.98 0.06 → 2.28 -4.03 0.05", "Al -2.32 -3.98 0.06 → -2.25 -3.97 0.11", "Al -0.02 5.59 -2.10 → 0.07 5.59 -2.05", "Al 0.00 -2.69 -2.13 → 0.08 -2.76 -2.17", "Al -2.38 -4.02 2.76 → -2.48 -4.13 2.74", "Al 2.40 1.48 -2.11 → 2.47 1.54 -2.08", "Al 0.00 -5.42 2.27 → -0.05 -5.56 1.98", "Al 0.00 5.67 0.59 → 0.00 5.56 0.61", "Al -2.43 1.44 -2.14 → -2.46 1.53 -2.11", "Al 0.02 0.05 2.84 → -0.09 0.18 2.83", "Al 2.35 -4.04 2.76 → 2.45 -4.11 2.77", "Al -2.52 1.46 0.60 → -2.29 1.45 0.61", "Al 2.50 1.47 0.61 → 2.24 1.39 0.55", "Al 2.41 -1.30 2.26 → 2.41 -1.29 2.29", "Al -2.42 -1.33 -1.63 → -2.42 -1.29 -1.63", "Al 2.42 -1.31 -1.63 → 2.63 -1.34 -1.67", "Al -2.41 -1.30 2.26 → -2.64 -1.25 2.32", "O -1.43 5.56 -0.75 → -1.44 5.56 -0.72", "O 1.66 -5.27 1.40 → 1.62 -5.25 1.38", "O 3.05 0.22 -0.73 → 3.10 0.20 -0.82", "O -1.49 -5.43 3.55 → -1.49 -5.48 3.48", "O 3.08 2.73 -0.73 → 3.15 2.75 -0.73", "O 1.64 5.44 1.39 → 1.65 5.46 1.47", "Al -2.40 4.21 -3.79 → -2.36 4.22 -3.72", "Al 2.39 4.21 -3.78 → 2.39 4.20 -3.75"]}, "run_times": ["r²SCAN single point, in the DFT code, 2 runs (81 atoms): 6 s each on 16 vCPUs (AMD EPYC).", "HSE06 single point, in the DFT code, 2 runs (81 atoms): 18 to 21 s each on 16 vCPUs (AMD EPYC).", "RPA+ single point on r²SCAN's orbitals, in the DFT code, 2 runs (81 atoms): 346 to 447 s each on 32 vCPUs (AMD EPYC).", "RPA+ single point on HSE06's orbitals, in the DFT code, 2 runs (81 atoms): 438 to 497 s each on 32 vCPUs (AMD EPYC)."]}